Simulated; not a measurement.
{"formula": "PrIr4B4", "space_group": "P4_2/n", "property": "relaxed structure and formation energy", "method": {"name": "r²SCAN", "program": "our DFT code", "known_error": "On compounds of trivalent lanthanides with 4f in the core in our tests, it missed measured volumes by 1.5% and five formation enthalpies by 0.1 eV per atom on average. Its competing phases and elements may have used one too. Put on one zero, their energies agreed within 0.13 meV per atom in nine of ten, but about one magnetic run in fifty ended in another state."}, "notes": ["A learned potential took the relaxation's first steps, and DFT finished it. No distortion of lower symmetry was looked for, except any that an order of spins or orbitals brings, so the crystal may be unstable against one.", "The values with spin–orbit coupling rest on a further run, with no atom moved. All the others leave it out. In our tests on six compounds, our DFT code and VASP differed by 0.01 eV per atom on average in the coupling's effect on the formation energy. The coupling's change in the states at the Fermi level is from a coarse mesh of k-points, which in our tests left it up to 0.06 per eV per atom off.", "The hull is built from a list of measured and predicted phases of these elements, in the same method. Most of those were relaxed by a learned potential and then loosely by DFT, which in a few left the potential's cell as it was.", "The states at the Fermi level are averaged over about 0.1 eV.", "The formation energy is relative to double hcp Pr, fcc Ir and α-rhombohedral B.", "Pr is calculated as trivalent, with its 4f electrons held in the core, so their moment and levels are left out. Its PAW file is pslibrary's, regenerated with an added f projector that was set by agreement with VASP.", "Holding 4f in the core leaves false steps in formation energy from one lanthanide to the next. The energy above the hull mostly cancels these steps. A frozen 4f shell overstates the lanthanides' contraction. In our r²SCAN tests against measured cells, insulators' volumes were typically 2% too large with Pr or Nd and 1 to 2% too small with Dy to Tm, against 0.5% too large with Y, La or Lu.", "Its values with spin–orbit coupling are our DFT code's without it, plus the changes that VASP finds in r²SCAN, since our DFT code can't add it with our PAW files that hold 4f electrons in the core."], "values": {"formation_energy_eV_per_atom": -0.623, "energy_above_hull_meV_per_atom": 0, "band_gap_eV": 0.0, "states_at_fermi_level_per_eV_per_atom": 0.26, "unenhanced_sommerfeld_coefficient_mJ_per_K2_per_mol_of_atoms": 0.61, "density_g_per_cm3": 13.52, "volume_Å3_per_atom": 13.01, "magnetic_order_without_4f_moments": "none", "formation_energy_with_spin_orbit_eV_per_atom": -0.605, "band_gap_with_spin_orbit_eV": 0.0, "states_at_fermi_level_with_spin_orbit_per_eV_per_atom": 0.27, "dimensions_of_bonding": 3, "is_polar": false, "nearest_neighbours_Å": {"B–B": 1.87, "Ir–B": 2.1, "Pr–B": 2.92}, "neighbours": {"Pr": "12 B (4 at 2.92, 4 at 3.16 and 4 at 3.44 Å) and 8 Ir (4 at 3.16 and 4 at 3.27 Å)", "Ir": "4 B (1 at 2.10, 1 at 2.11 and 2 at 2.16 Å), 6 Ir (1 at 2.81, 4 at 2.89 and 1 at 2.97 Å) and 2 Pr at 3.16 and 3.27 Å", "B": "1 B at 1.87 Å, 4 Ir (1 at 2.10, 1 at 2.11 and 2 at 2.16 Å) and 3 Pr (1 at 2.92, 1 at 3.16 and 1 at 3.44 Å)"}, "shortest_distances_of_other_pairs_Å": {"Pr–Pr": 3.96}, "lowest_mixture_of_other_formulas": [{"formula": "Pr2Ir9B6", "space_group": "P6/mmm", "share_of_atoms": 0.708, "formation_energy_eV_per_atom": -0.636, "structure_is_from": "Alexandria"}, {"formula": "Pr2IrB10", "space_group": "Pbam", "share_of_atoms": 0.181, "formation_energy_eV_per_atom": -0.627, "structure_is_from": "Alexandria"}, {"formula": "IrB", "space_group": "Cmcm", "share_of_atoms": 0.111, "formation_energy_eV_per_atom": -0.26, "structure_is_by_analogy": true}], "energy_above_that_mixture_meV_per_atom": -31}, "structure": {"origin_choice": 2, "cell": {"a": 7.688, "c": 3.962}, "sites": [["Pr", "2a", 0.25, 0.25, 0.25], ["Ir", "8g", 0.0905, 0.6409, 0.1426], ["B", "8g", 0.0292, 0.9081, 0.1437]], "relaxed_in": "r²SCAN", "before_relaxation": {"source": "a calculated one from the Materials Project", "space_group": "P4_2/n", "origin_choice": 2, "cell": {"a": 7.722, "c": 3.988}, "sites": [["Pr", "2a", 0.25, 0.25, 0.25], ["Ir", "8g", 0.091, 0.6408, 0.1417], ["B", "8g", 0.0295, 0.9085, 0.1421]]}}, "notes_on_the_results": {"notes": ["Learned potentials relaxed some other structures of this formula and put them higher, and DFT didn't calculate them. The nearest is in space group P4_2/nmc, and is estimated to lie about 125 meV per atom higher.", "The relaxed crystal is itself among the listed phases, one from the Materials Project, and the Materials Project or the COD lists a sample in its space group.", "No lower state came from starting with parallel spins.", "Its electrons could fill whole bands, but these overlap the next by at least 1.28 eV."]}, "run_times": {"relaxation_and_ground_state": ["The learned potential PET-OMat, first guess at the structure, which DFT may not use (18 atoms): 17 s on 4 vCPUs (Intel Xeon).", "Our DFT code, r²SCAN single point, 2 runs (18 atoms): 15 s (160 k-points, light settings) and 17 s (54 k-points, spin-polarised) on 4 vCPUs (AMD EPYC).", "Our DFT code, r²SCAN single point, 3 runs (18 atoms): from 10 s to 11 s (both of those: 160 k-points, spin-polarised, light settings) on 16 vCPUs (AMD EPYC), summing to 32 s.", "Our DFT code, r²SCAN relaxation (18 atoms, 160 k-points, 6 steps): 13 s on 16 vCPUs (AMD EPYC).", "Our DFT code, r²SCAN single point with band energies (18 atoms, 180 k-points, bands at 152 k-points): 19 s on 16 vCPUs (AMD EPYC)."]}}